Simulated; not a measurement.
{"formula": "Cs2MgMnCl6", "space_group": "Fm-3m", "property": "magnetic ground state among collinear orders", "method": {"name": "r²SCAN+U+rVV10 (U = 1.7 eV on Mn)", "program": "dft", "known_error": "On oxides and halides with a U in our tests, it told rightly whether a magnet has a net moment or is an antiferromagnet in 158 of 184, missed measured ordered moments by 0.3 μB on average, and gave an order to 10 of 11 that really have none. Its competing phases and elements may have used any of our builds. Put on one zero, their energies agreed within 0.13 meV per atom in nine of ten, but about one magnetic run in fifty ended in another state."}, "notes": ["The moments are spins alone, and a site's is that within a sphere whose radius is about 0.4 of its atom's shortest bond.", "In our tests on five chlorides and bromides, the gap in r²SCAN with a U was up to 1.5 eV too narrow."], "caution": "Some of these results are doubtful; see the notes after them.", "structure": {"cell": {"a": 10.13}, "sites": [["Cs", "8c", 0.25, 0.25, 0.25], ["Mg", "4a", 0, 0, 0], ["Mn", "4b", 0.5, 0.5, 0.5], ["Cl", "24e", 0.2485, 0, 0]], "relaxed_in": "r²SCAN+U+rVV10 (U = 1.7 eV on Mn)", "starting_structure": "a calculated one from the Alexandria database"}, "values": {"magnetic_order": "antiferromagnetic", "kind_of_order_is_decided_in_this_method": true, "net_moment_μB_per_formula_unit": 0.0, "site_moments_μB": {"Mn": [4.51, -4.51]}, "list_of_orders": [{"order": "the ground state's order (spins opposed in 2/3 of the Mn–Mn pairs at 7.16 Å)", "energy_meV_per_magnetic_atom": -2.4}, {"order": "spins opposed in half of the Mn–Mn pairs at 7.16 Å", "energy_meV_per_magnetic_atom": -1.8}, {"order": "parallel spins", "energy_meV_per_magnetic_atom": 0}]}, "ground_state": {"method": "r²SCAN+U+rVV10", "program": "dft", "energy_above_hull_meV_per_atom": 11}, "notes_on_the_results": {"notes": ["By their coarse meshes of k-points, the list's energies can be several meV off.", "Spins are opposed in 2/3 of the Mn–Mn pairs at 7.16 Å and in none at 10.13 Å. The spins form alternating (100) layers, 5.1 Å apart. With its spins parallel, the net moment is 5.00 μB per formula unit, which counts the spin outside the spheres too.", "This is the lowest state found from three collinear starts. The list's distances and energies, per Mn, are from rougher runs with fewer k-points, on the structure relaxed from parallel spins. With the full k-points, and relaxed only where that promised a gain, this state lies 2.4 meV per Mn below parallel spins. Relaxing this order promised next to no gain, so its structure is the one to which the parallel start relaxed."]}}